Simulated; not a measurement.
{"title": "Further dissociation, on bare Ru(0001): first AlMe₃ monomer dissociates at its bond to Me; and in this step the fragment gives Me to the face", "sort": "further dissociation", "process": "Steps of this sort occur in chemical vapour and atomic layer deposition. These molecules and this surface are one of many combinations that were calculated for comparison, and need not be a working process.", "equation": "AlMe₂* → AlMe* + Me*", "notation": "A star marks what is bound to the surface. Me is methyl.", "surface": "bare Ru(0001), carrying the product of AlMe₃ → AlMe₂* + Me*. Its Al atom is bonded to three Ru of the face's own", "molecules": ["AlMe₃, trimethylaluminium (TMA)"], "series": [{"series": "on several surfaces: first AlMe₃ monomer dissociates at its bond to Me; and in this step the fragment gives Me to the face", "what_changes": "the surface", "here": "bare Ru(0001)"}, {"series": "on bare Ru(0001): AlMe₃ monomer loses one Me after another, the first as it arrives from the gas", "what_changes": "the number of ligands already lost", "here": 1}], "method": {"slab": "The slab was cut from the bulk crystal, with 4 atomic layers. The lowest 2 are held at the bulk's places. The cell has r²SCAN+rVV10's own lattice constants. For this record DFT relaxed all but the 32 held atoms of the slab's 77 (AlRu₆₄C₃H₉), in a periodic cell of 10.79 by 10.79 Å at 120° (1.01 nm²) that is 22.5 Å high.", "dft": "Plane-wave PAW DFT in our DFT code, with a cutoff of 510 eV (around which the plane waves fade out), a 3×3 mesh of k-points shifted from Γ by 0.5 and 0.5 of a step, Gaussian smearing of 0.2 eV and a dipole correction. Structures were converged on r²SCAN+rVV10's own forces, to 0.03 eV/Å unless a doubt says otherwise, by our optimiser, in which a learned potential only chooses the next point. Each energy is then a single point with a search for lower electronic states, magnetic ones included. The values in rev-vdW-DF2 and RPBE are such single points on r²SCAN+rVV10's structures, and not those methods' own minima or saddles. RPBE has no dispersion term, so can put a state that dispersion binds, as it does a large adsorbed molecule, far too high.", "search": "Paths were searched with the potential PET-MAD (PET-MAD-S 1.6, learned from r²SCAN without spin), with D3(BJ) added. From 3 choices of reacting atoms it relaxed 239 poses with the bonds half made, tried to climb from 26 of them to saddles, and drove the bonds from 20 other starts, and found 30 paths, repeats included. The choices were of these sorts: towards a Ru atom bonded to one Al and nine Ru; towards a Ru atom bonded to one Al, one C and nine Ru. A second learned potential made 141 further searches for saddles. 10 of the lowest paths were then tried in DFT. The record gives one that runs downhill from the gas if there is one, and otherwise the lowest, preferring those without side reactions. Each saddle has a negative curvature in DFT, and was followed down on both sides. A lower path, or another reaction altogether, may exist.", "zero_point_terms": "They are harmonic, from the vibrations of 8 atoms at and around the reacting bonds, with all the others held. Each is for r²SCAN+rVV10's own states, and needn't suit a method whose value is between others.", "warnings": "The optimiser's points go through the program's interface for dynamics, which can warn of a trajectory's energy whenever the search jumps to an unrelated structure. A real change of electronic state at a given structure shows against its single point, and is then listed as a doubt."}, "known_errors": ["This sort of step hasn't been checked against measurements. Where 17 of our saddles' energies from the gas were set against experiments, mostly for small molecules on silicon and metals, r²SCAN+rVV10 was off by 0.38 eV on average (70% of their mean size), and too low in 16. On the same structures the error was 0.30 eV (55%) in rev-vdW-DF2, 0.28 eV (51%) in RPBE.", "In 97 random steps of this kind, searched with one potential, a second search with twice the tries found a path more than 0.1 eV lower, or one with no barrier, in 16, where barriers averaged 0.9 eV. Three slower ones hadn't ended, and neither search can find a mechanism that wasn't among its routes.", "On our structures, mostly of non-metals, VASP's single points repeated 133 of r²SCAN+rVV10's barriers to 0.008 eV on average (1% of their mean size), and 159 reaction energies to 0.012 eV (1%). A finer k-mesh moved such values by under 0.01 eV on average (under 1%), and by 0.17 eV at most.", "Energies are electronic ones, extrapolated to no smearing, with no zero-point, thermal or entropy terms and no spin–orbit coupling. They hold for this slab and coverage, and the slab's size wasn't varied for this case."], "doubts": ["Some of these results are doubtful; see the notes after them."], "reacting_bonds": {"site_and_mechanism": "towards a Ru atom bonded to one Al, one C and nine Ru", "bonds_to_break": ["Al65–C70"], "pairs_that_the_search_drew_together": ["C70–Ru51"]}, "outcome": "Two saddles were found on the path.", "values": [{"quantity": "barrier"}, {"quantity": "reverse barrier"}, {"quantity": "reaction energy"}, {"quantity": "reaction energy to the lowest product found"}], "states": {"about": "All of these are r²SCAN+rVV10's, unless a key names another method. An atom's number is its place in the cell, and a bonded neighbour is any atom within about 1.3 times the sum of the covalent radii, which at a saddle can be a mere contact. Energies count from the surface before the step, with any arriving gas far away. An imaginary wavenumber is from DFT's curvature along a direction that the optimiser's model gave, so its size is a lower limit. Stiff vibrations are the harmonic ones above 1300 cm⁻¹, of the atoms around the reacting bonds alone. A d band's centre is taken from 10 eV below the Fermi level to 5 eV above. The dipole is the whole cell's, and is positive where its positive end is on top.", "in_order": [{"state": "the surface before the step", "is": "a minimum", "energy_eV": 0.0, "lengths_Å": {"Al65–C70": 1.95, "C70–Ru51": 5.04}, "stiff_vibrations_per_cm": [1435, 1437, 3013, 3096, 3097], "bonded_neighbours_Å": {"Ru51": "C74 2.30, 9 Ru at 2.58 to 2.73", "Al65": "C70 1.95, Ru61 2.52, Ru62 2.56, Ru50 2.56", "C70": "H72 1.09, H71 1.09, H73 1.09, Al65 1.95"}, "bader_charges_e": {"Ru51": 0.09, "Al65": 1.89, "C70": -0.76}, "work_function_eV": 4.33, "d_band_centres_from_the_fermi_level_eV": {"Ru51": -1.77}, "dipole_e_Å": 0.47}, {"state": "the path's start", "is": "a minimum", "energy_eV": 0.78, "lengths_Å": {"Al65–C70": 2.09, "C70–Ru51": 2.39}, "other_bonds_since_the_reactants": "Ru51–Al65, Ru53–C74 and Ru57–C74 formed, and Ru51–C74, Ru52–C74 and Ru61–Al65 parted"}, {"state": "saddle 1", "is": "a saddle", "energy_eV": 0.91, "lengths_Å": {"Al65–C70": 2.45, "C70–Ru51": 2.21}, "imaginary_wavenumber_per_cm": 177, "stiff_vibrations_per_cm": [1366, 1416, 2642, 2881, 3035], "bonded_neighbours_Å": {"Ru51": "C70 2.21, Al65 2.49, 9 Ru at 2.59 to 2.85", "Al65": "Ru62 2.41, Ru50 2.46, Ru51 2.49, C70 2.45", "C70": "H73 1.09, H71 1.11, H72 1.13, Ru51 2.21, Al65 2.45"}, "bader_charges_e": {"Ru51": -0.15, "Al65": 1.3, "C70": -0.4}, "work_function_eV": 4.05, "dipole_e_Å": 0.61, "other_bonds_since_the_reactants": "Ru51–Al65, Ru53–C74 and Ru57–C74 formed, and Ru51–C74, Ru52–C74 and Ru61–Al65 parted"}, {"state": "intermediate 1", "is": "a minimum", "energy_eV": 0.75, "lengths_Å": {"Al65–C70": 3.16, "C70–Ru51": 2.2}, "other_bonds_since_the_reactants": "Ru51–Al65, Ru52–C70, Ru52–H72, Ru53–C74 and Ru57–C74 formed, and Ru51–C74, Ru52–C74 and Ru61–Al65 parted"}, {"state": "saddle 2", "is": "a saddle", "energy_eV": 0.74, "lengths_Å": {"Al65–C70": 3.18, "C70–Ru51": 2.2}, "imaginary_wavenumber_per_cm": 51, "stiff_vibrations_per_cm": [1317, 1479, 2377, 2954, 3033], "bonded_neighbours_Å": {"Ru51": "C70 2.20, 9 Ru at 2.61 to 2.85, Al65 2.69", "Al65": "Ru50 2.39, Ru62 2.40, Ru51 2.69", "C70": "H73 1.10, H71 1.10, H72 1.16, Ru51 2.20, Ru52 2.30"}, "bader_charges_e": {"Ru51": -0.05, "Al65": 1.08, "C70": -0.34}, "work_function_eV": 4.02, "dipole_e_Å": 0.63, "other_bonds_since_the_reactants": "Ru52–C70, Ru52–H72, Ru53–C74 and Ru57–C74 formed, and Ru51–C74, Ru52–C74 and Ru61–Al65 parted"}, {"state": "the path's end", "is": "a minimum", "energy_eV": 0.52, "lengths_Å": {"Al65–C70": 4.21, "C70–Ru51": 2.31}, "stiff_vibrations_per_cm": [1321, 1326, 2773, 2832, 2858], "bonded_neighbours_Å": {"Ru51": "C70 2.31, 9 Ru at 2.60 to 2.75", "Al65": "Ru61 2.46, Ru50 2.47, Ru62 2.49", "C70": "H71 1.11, H73 1.11, H72 1.12, Ru52 2.27, Ru63 2.30, Ru51 2.31"}, "bader_charges_e": {"Ru51": 0.08, "Al65": 1.06, "C70": -0.42}, "work_function_eV": 3.99, "dipole_e_Å": 0.65, "other_bonds_since_the_reactants": "Ru52–C70, Ru53–C74, Ru57–C74 and Ru63–C70 formed, and Ru51–C74 and Ru52–C74 parted"}]}, "structures": {"about": "Positions in Å of the reacting groups and the atoms that hold them, with the vacuum along +z. The slab is periodic in its plane, so two bonded atoms may be printed a cell apart. The minima and saddles are r²SCAN+rVV10's.", "the path's start": "Ru50 0.10 3.07 12.32; Ru51 -1.36 5.52 12.39; Ru52 -2.75 7.79 12.29; Ru61 -1.34 0.77 12.30; Ru62 -2.80 3.08 12.32; Ru63 -4.07 5.45 12.29; Al65 -1.36 3.77 14.13; C70 -1.40 5.77 14.77; H71 -1.83 5.19 15.62; H72 -2.12 6.58 14.69; H73 -0.44 6.15 15.12", "saddle 1": "Ru50 0.08 3.09 12.33; Ru51 -1.37 5.54 12.37; Ru52 -2.74 7.76 12.32; Ru61 -1.34 0.77 12.30; Ru62 -2.79 3.09 12.32; Ru63 -4.08 5.44 12.28; Al65 -1.40 3.80 14.16; C70 -1.75 6.21 14.44; H71 -2.42 5.64 15.11; H72 -2.31 7.18 14.39; H73 -0.84 6.44 15.00", "saddle 2": "Ru50 0.10 3.09 12.30; Ru51 -1.40 5.51 12.44; Ru52 -2.72 7.76 12.32; Ru61 -1.34 0.78 12.31; Ru62 -2.80 3.09 12.32; Ru63 -4.06 5.44 12.29; Al65 -1.34 3.46 14.18; C70 -2.30 6.49 14.19; H71 -3.14 5.96 14.65; H72 -2.64 7.60 14.22; H73 -1.48 6.52 14.91", "the path's end": "Ru50 0.05 3.15 12.32; Ru51 -1.38 5.46 12.33; Ru52 -2.73 7.77 12.33; Ru61 -1.34 0.71 12.32; Ru62 -2.74 3.12 12.33; Ru63 -4.02 5.45 12.33; Al65 -1.31 2.31 14.19; C70 -2.71 6.27 14.03; H71 -3.59 5.75 14.47; H72 -2.74 7.31 14.44; H73 -1.81 5.78 14.46"}, "notes_on_the_results": {"doubts": ["On the prepared surface one Me had left the Al atom, which the equations don't show.", "As the surface before the step was relaxed, Ru61–Al65 formed, and Ru51–Al65 parted, so it may differ from its description.", "The path's start lies 0.78 eV above the surface before the step. No path up to it was converged, so a higher saddle may lie there.", "By the path's end, Ru53–C74 formed too. The equation doesn't show that, and the energies include it."]}, "run_times": ["search for the lowest product with the learned potential PET-MAD and D3(BJ), 2 runs (77 atoms): 326 to 404 s each on 16 vCPUs (AMD EPYC).", "first guesses at the step's saddles with the learned potential PET-MAD and D3(BJ), 2 runs (77 atoms): 397 to 455 s each on 16 vCPUs (AMD EPYC, Intel Xeon).", "relaxations with a learned potential, and not DFT, 2 runs (77 atoms): 34 to 44 s each on one shared H100.", "checks of the proposed structures with the learned potential PET-MAD and D3(BJ), 3 runs (77 atoms): 26 to 88 s each on 8 vCPUs (AMD EPYC, Intel Xeon).", "r²SCAN+rVV10 relaxation in our DFT code, with the learned potential PET-MAD choosing the steps, 10 runs (64 to 77 atoms): 63 to 604 s each on 16 vCPUs (AMD EPYC).", "r²SCAN+rVV10 single point in our DFT code, with a search for lower electronic states, 15 runs (64 to 77 atoms): 371 to 1,708 s each on 16 vCPUs (AMD EPYC, Intel Xeon).", "r²SCAN+rVV10 relaxation of a molecule in our DFT code, with the learned potential PET-MAD choosing the steps (13 atoms): 20 s on 8 vCPUs (AMD EPYC).", "r²SCAN+rVV10 single point of a molecule in our DFT code, with a search for lower electronic states (13 atoms): 33 s on 8 vCPUs (AMD EPYC).", "search for the step's paths with the learned potential PET-MAD and D3(BJ) (77 atoms): 3,828 s on 16 vCPUs (AMD EPYC).", "searches for saddles and their ends with a learned potential, and not DFT, 3 runs (77 atoms): 12 to 144 s each on one shared H100.", "turning groups about their bonds, with no energies: 1 s on 4 vCPUs (AMD EPYC).", "r²SCAN+rVV10 search for saddles and their ends in our DFT code, with the learned potential PET-MAD choosing the steps (77 atoms): 48,234 s on 16 vCPUs (Intel Xeon).", "rev-vdW-DF2 single point in our DFT code, with a search for lower electronic states, 2 runs (77 atoms): 357 to 492 s each on 16 vCPUs (AMD EPYC, Intel Xeon).", "RPBE single point in our DFT code, with a search for lower electronic states, 2 runs (77 atoms): 259 to 394 s each on 16 vCPUs (AMD EPYC, Intel Xeon 6975P-C).", "rev-vdW-DF2 single points on 3 structures in our DFT code, with a search for lower electronic states (77 atoms): 1,005 s on 16 vCPUs (Intel Xeon).", "RPBE single points on 3 structures in our DFT code, with a search for lower electronic states (77 atoms): 843 s on 16 vCPUs (AMD EPYC).", "r²SCAN+rVV10 force constants by finite differences in our DFT code, 4 runs (77 atoms): 1,088 to 2,563 s each on 16 vCPUs (AMD EPYC, Intel Xeon)."]}